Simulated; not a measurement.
{"formula": "NpIClF", "space_group": "R3m", "property": "refractive index and optical absorption", "method": {"name": "r²SCAN+rVV10 by independent particles, moved to HSE06's gap, without excitons, local fields, phonons or spin–orbit coupling", "program": "dft", "known_error": "We have no test on magnets, and in our tests on 54 other crystals with direct gaps over 1.2 eV, it missed the refractive index measured below the gap by 3% on average."}, "notes": ["Spin–orbit coupling, which is left out, splits a partly filled f shell, and may change the gap and this spectrum markedly.", "The onsets share the error of HSE06's gap. We have no test on such magnets, and in our tests on four magnetic dioxides of actinides HSE06 missed the measured gap by 0.3 eV on average.", "Coordinates of k are in the reciprocal axes of the conventional cell.", "The remaining notes are on the crystal's structure and ground state.", "A partly filled 5f shell has several states in r²SCAN, and a calculation can end in one that is up to 0.1 eV per atom above the lowest, with another gap and another ranking of the magnetic orders.", "The ground state's moments on neptunium are the spins alone, without the orbital moments that spin–orbit coupling brings. The real moments on neptunium, and their order, may be quite different, or they may vanish.", "r²SCAN puts the filled 5f levels of neptunium too high and the empty ones too low, so the real gap may be much wider than r²SCAN's, as it was by 1.5 to 2 eV in our tests of three dioxides.", "With spin–orbit coupling a gap in r²SCAN+rVV10 is usually too narrow, so it needn't be nearer the real one than the gap without.", "r²SCAN+rVV10 can choose the wrong magnetic order, or give one to a crystal that really has none."], "caution": "The crystal's structure or ground state is in some doubt; see the notes after the results.", "structure": {"cell": {"a": 4.17, "c": 21.192}, "sites": [["Np", "3a", 0, 0, 0], ["I", "3a", 0, 0, 0.4389], ["Cl", "3a", 0, 0, 0.254], ["F", "3a", 0, 0, 0.667]], "relaxed_in": "r²SCAN+rVV10", "starting_structure": "a calculated one from the Alexandria database"}, "values": {"refractive_index_at_long_wavelengths": 1.97, "electronic_permittivity": 3.86, "refractive_index_at_589_nm": 2.02, "refractive_index_at_589_nm_by_polarisation": {"across c": 2.03, "along c": 2.0}, "birefringence_at_long_wavelengths": 0.017, "birefringence_at_589_nm": 0.025, "abbe_number": 25, "onset_of_direct_absorption_at_1_per_μm_eV": 3.51, "onset_above_band_gap_eV": 0.0, "onset_of_direct_absorption_at_10_per_μm_eV": 3.54, "direct_absorption_at_589_nm_per_μm": 0, "efficiency_of_an_ideal_solar_cell_0.5_μm_thick_by_direct_absorption_percent": 1.2}, "ground_state": {"method": "r²SCAN+rVV10", "program": "dft", "energy_above_hull_meV_per_atom": 0, "magnetic_order": "ferromagnetic", "kind_of_order_is_decided_in_this_method": false}, "notes_on_the_results": {"notes": ["Every transition is moved up by 1.53 eV, which makes the least direct gap 3.51 eV, as in HSE06. That is also its band gap.", "The transition across r²SCAN+rVV10's least direct gap, at a point near k = (0, 0.13, 0.87), is weak: its Kane energy 2|p|²/m is 0.02 eV, as a mean over polarisations (0.03 across c and 0.01 along c). That is summed over the 2 transitions within about 0.03 eV of the lowest. The first transition at that point whose mean Kane energy is 1 eV or more lies 2.28 eV higher. But absorption is strong just above that gap, so the transition across the least direct gap doesn't describe the edge.", "The polarisations' onsets lie close together: their spread, from where one reaches 1 per μm to where all do, is 0.02 eV.", "Up to 11 eV, the mean ε₂, smoothed by 0.1 eV, has 5 peaks, of which the lowest in energy and the most prominent are 0.94 at 3.6 eV, 3.2 at 6.7 eV, 4.5 at 7.5 eV and 5.7 at 9.1 eV.", "In a magnet one shift for all transitions is crude, and those within an ion's own shell, which colour many such crystals, are missing. Local fields would lower the index and the absorption most for light polarised perpendicular to its layers. In our tests on four layered semiconductors, that index less the one within the layers was 0.2 to 0.6 too high, so a large birefringence may be half the real one, and a small one many times too small or of the wrong sign. With Np, spin–orbit coupling could lower the edge by anything from almost nothing to about 1.2 eV, and no value from this spectrum is corrected for that. If p, d or f levels of Np and I form a band edge, spin–orbit coupling mixes them, which can brighten a weak or forbidden transition, though not one that parity forbids. r²SCAN+rVV10 misplaces the f levels of Np, so the transitions from or to them are unreliable.", "The remaining notes are on the crystal's structure and ground state.", "The magnetic order is undecided, since the lowest states are too close to rank with confidence."]}, "run_times": {"this_property": ["HSE06 single point with band energies, 2 runs (4 atoms, 64 k-points, bands at 6 k-points, spin-polarised): 60 to 79 s each on 16 vCPUs (Intel Xeon).", "PBEsol+U single point, 2 runs (4 atoms, 36 k-points, spin-polarised): 6 to 9 s each on 4 vCPUs (Intel Xeon).", "PBEsol+U search for the lowest filling of the orbitals (4 atoms, 36 k-points, spin-polarised, light settings): 17 s on 4 vCPUs (Intel Xeon).", "r²SCAN+rVV10 single point with independent-particle optics, 2 runs (4 atoms, 392 k-points, spin-polarised): 90 s (1 k-point for the optics, 20 empty bands) and 5.6 min (32 empty bands, k·p interpolation between the k-points) on 4 vCPUs (Intel Xeon).", "Together these used 67 vCPU-minutes."]}}